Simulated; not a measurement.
{"film": "amorphous MgSiO₃", "guest": "Al", "charge": "+3", "method": "Plane-wave PAW DFT in our DFT code, at Γ, in fixed periodic cells with one added atom of the guest. Many starts were proposed by a learned potential, and r²SCAN found every structure here, with a cutoff of 330 eV, coarse grids and a held total spin. Energies are single points at those structures, with a free spin and the program's search for lower electronic states, in r²SCAN, r²SCAN+rVV10 and PBEsol at 570 eV, and in HSE06 and DD-PBE0 at 510 eV. (The cutoffs are smooth, and the program's warnings quote their upper ends, 10% higher.) Another method may prefer another site, spin or path than r²SCAN's. DD-PBE0 is PBE0 with 1/ε∞ of exact exchange, here 0.4. A full shell with a wide gap was tested for a magnetic state only in r²SCAN. There is no spin–orbit coupling, and no thermal or zero-point term. A cell's highest filled and lowest empty Kohn–Sham levels are given where they lie at the guest, shifted for its images, which can put them outside the gap.", "cells": "The film is modelled by 5 periodic cells, with no surface, which were chosen from 8 for a low energy and a wide gap. They were quenched from the melt, with springs to keep hot anions from pairing: 5 by the learned potential NEP89, under 1 GPa, at a median of about 9 K/ps. The learned potential PET-MAD-S 1.6 then annealed each briefly and kept whichever of 210 or more local disturbances lowered it, and r²SCAN+rVV10 relaxed it to zero stress. This record uses 2 of them.", "check_against_measurements": "This film and charge haven't been checked. In the method's main check, which it missed, singly charged ions' barriers in SiO₂ and As₂Se₃ were about a quarter too low. Six looser comparisons were from 56% too low to 31% too high, and four disputed or doubtful measurements were missed by factors of 2 to 9.", "known_errors": "Cells' barriers scatter by a median 21% of their mean. A missed chain leaves a barrier too high, and a missed site too low. Searched twice as hard from another seed, 11 barriers under 2.8 eV moved by a mean of 7% (37% at worst). Higher ones are usually too high: 11 moved by a mean of 12% (39% at worst), mostly downwards. The RPA, at r²SCAN's structures, differed from 113 full shells' barriers by a mean of 4%, and VASP's r²SCAN from 14 barriers by 1%. In cells four times as large, 9 barriers at charge +1 moved by a mean of 1.4%, and 3 other saddles weren't found again. Real films have rarer and deeper traps, and other defects, than a few small cells do.", "film_alone": {"atoms_in_a_cell": {"Mg": 22, "O": 66, "Si": 22}, "density_g_per_cm3": 2.81, "r²SCAN_permittivity_at_Γ_as_a_median_of_three_cells": {"static": 7.14, "optical": 2.53}, "gap_at_Γ_eV": {"r²SCAN": 4.49, "r²SCAN+rVV10": 4.39, "PBEsol": 3.8, "HSE06": 5.57, "DD-PBE0": 7.84}}, "definitions": "A cell's barrier is the highest top on the lowest chain of hops found that takes the guest from its lowest site to a site at least 10 Å away, and counts from the lowest site. The search, in r²SCAN, pulled the guest from the low sites in many directions, ran elastic bands between some of them, converged the saddles that mattered, and relaxed to both sides of each. The other methods were run only at the first site and r²SCAN's one or two highest tops, so they can miss their own highest. It's that atom's own barrier, with no field and no other defect. The charge is the whole cell's, and the barrier has no correction for its images. The film's strain energy is that of its atoms as they stand, with the guest taken away, over the untouched film. Its lasting change compares the last site with the first, each emptied and relaxed. Two of the film's atoms count as bonded up to 0.33 Å over their covalent radii's sum, unless both are Si, Ge, B or P and they share two or more N, O or C neighbours. A bond is listed as broken or made only if their distance also changes by over 0.5 Å, and a metal's contacts with metals, Si or Ge aren't listed.", "this_charge's_mean_energy_over_the_stablest_at_mid-gap_eV": {"r²SCAN": 0.0, "HSE06": 0.0}, "mean_barrier_eV": {"r²SCAN": 4.05, "r²SCAN+rVV10": 4.03, "PBEsol": 3.84, "HSE06": 4.09, "DD-PBE0": 4.23}, "methods_spread_percent_of_r²SCAN's": 10, "methods_agree_on_the_cells'_order": false, "rates": {"about": "log₁₀ of the rate a second of such a move, from each method's mean barrier, with an assumed prefactor of 10¹³ a second, no field, and the film and the charge unchanged. An error of 0.2 eV is 1.5 powers of ten at 400 °C.", "100 °C": {"r²SCAN": -41.7, "r²SCAN+rVV10": -41.4, "PBEsol": -38.9, "HSE06": -42.2, "DD-PBE0": -44.1, "r²SCAN's_slowest_and_fastest_cells": [-43.4, -40.0]}, "400 °C": {"r²SCAN": -17.3, "r²SCAN+rVV10": -17.2, "PBEsol": -15.7, "HSE06": -17.6, "DD-PBE0": -18.7, "r²SCAN's_slowest_and_fastest_cells": [-18.3, -16.4]}}, "by_cell": {"cell 1": {"search": "4 paths that a learned potential proposed, 187 pulls and 11 bands met 145 sites and 24 converged saddles, in 9,305 force calls, of which the last 4,681 gained little or nothing.", "barrier_eV": {"r²SCAN": 4.18, "r²SCAN+rVV10": 4.17, "PBEsol": 3.9, "HSE06": 4.1, "DD-PBE0": 4.13, "RPA on r²SCAN's orbitals, at Γ only, with a screening cutoff of 400 eV": 4.14}, "r²SCAN": {"lowest_site": {"film's_bonds_changed": {"broken": {"Mg–O": 6}, "made": {"Mg–O": 5}}, "neighbours_Å": "O 1.76, O 1.78, O 1.82, O 1.82", "guest's_Bader_charge_e": 2.6, "cell's_moment_μB": 0, "film's_strain_energy_eV": 7.46, "atoms_within_3.6_Å_of_the_guest_xyz": "O 0.63 -0.86 1.41; O -1.69 -0.51 0.24; O 1.32 -0.52 -1.14; O -0.42 1.77 -0.09; O -1.32 0.64 -2.26; Si -1.25 2.08 -1.50; Si -0.03 -2.24 1.99; Si -2.96 0.14 1.02; Si 2.65 -1.47 -0.85; Mg 0.11 -0.27 -3.29; Mg -0.86 2.87 1.60; O -1.32 -3.01 1.34"}, "highest_top": {"distance_from_the_lowest_site_Å": 5.6, "film's_bonds_changed_since_then": {"broken": {"Mg–O": 8}, "made": {"Mg–O": 6}}, "neighbours_Å": "O 1.77, O 1.81, O 1.83, O 1.87", "guest's_Bader_charge_e": 2.58, "cell's_moment_μB": 0, "film's_strain_energy_eV": 7.42, "atoms_within_3.6_Å_of_the_guest_xyz": "O 0.37 -0.78 1.55; O 1.36 -0.20 -1.18; O 0.43 1.77 -0.21; O -1.81 0.17 -0.41; Si 1.28 1.40 -1.57; O -1.36 0.94 1.95; Si -0.94 -0.53 2.53; Mg 1.93 0.40 2.26; Si -2.63 1.15 0.95; O -0.63 -3.17 -0.12; Si -2.71 0.25 -1.84; Mg -0.47 3.17 0.76; O 0.41 1.75 -2.85; O 0.90 2.09 2.61; Mg 3.20 -1.29 -0.65; O 3.17 -0.75 1.31; O -2.09 -1.59 2.42; O 1.89 -2.85 -1.04"}, "hops": [{"top_eV": 4.03, "neighbours_at_the_top_Å": "O 1.78, O 1.80, O 1.85, O 1.90, O 2.01", "next_site_eV": 0.21, "neighbours_there_Å": "O 1.76, O 1.80, O 1.85, O 1.90, O 2.06", "guest_moves_Å": 3.6, "film's_largest_move_Å": 3.6, "lesser_sites_passed": 5}, {"top_eV": 4.18, "neighbours_at_the_top_Å": "O 1.77, O 1.81, O 1.83, O 1.87", "next_site_eV": 2.29, "neighbours_there_Å": "O 1.70, O 1.80, O 1.82, O 1.95", "guest_moves_Å": 4.0, "film's_largest_move_Å": 2.6, "lesser_sites_passed": 2}, {"top_eV": 3.22, "neighbours_at_the_top_Å": "O 1.68, O 1.74, O 1.85", "next_site_eV": 2.93, "neighbours_there_Å": "O 1.71, O 1.75, O 1.91, O 1.97", "guest_moves_Å": 1.2, "film's_largest_move_Å": 0.9, "lesser_sites_passed": 1}, {"top_eV": 3.82, "neighbours_at_the_top_Å": "O 1.80, O 1.91, O 1.92, O 2.14, O 2.27", "next_site_eV": 1.24, "neighbours_there_Å": "O 1.76, O 1.79, O 1.80, O 1.82", "guest_moves_Å": 1.9, "film's_largest_move_Å": 1.7, "lesser_sites_passed": 1}, {"top_eV": 2.88, "neighbours_at_the_top_Å": "O 1.72, O 1.74, O 1.74", "next_site_eV": 2.49, "neighbours_there_Å": "O 1.75, O 1.79, O 1.79, O 1.91", "guest_moves_Å": 1.4, "film's_largest_move_Å": 1.3, "lesser_sites_passed": 1}, {"top_eV": 2.95, "neighbours_at_the_top_Å": "O 1.69, O 1.72, O 1.79", "next_site_eV": 1.2, "neighbours_there_Å": "O 1.73, O 1.75, O 1.75, O 1.76", "guest_moves_Å": 2.1, "film's_largest_move_Å": 1.7, "lesser_sites_passed": 1}], "film's_bonds_changed_at_the_end": {"broken": {"Mg–O": 13}, "made": {"Mg–O": 15}}, "lasting_change_in_the_film_eV": -1.4}}, "cell 2": {"search": "6 paths that a learned potential proposed, 410 pulls (39 of them drawing together atoms of the film that had lost a bond) and 8 bands met 263 sites and 53 converged saddles, in 20,161 force calls, of which the last 7,716 gained little or nothing.", "barrier_eV": {"r²SCAN": 3.92, "r²SCAN+rVV10": 3.88, "PBEsol": 3.79, "HSE06": 4.08, "DD-PBE0": 4.34}, "r²SCAN": {"lowest_site": {"film's_bonds_changed": {"broken": {"Mg–O": 18, "Si–O": 2}, "made": {"Mg–O": 19, "Si–O": 2}}, "neighbours_Å": "O 1.76, O 1.77, O 1.79, O 1.81", "guest's_Bader_charge_e": 2.59, "cell's_moment_μB": 0, "film's_strain_energy_eV": 8.22, "atoms_within_3.6_Å_of_the_guest_xyz": "O 0.26 -1.74 0.04; O -0.90 1.08 -1.08; O 1.37 1.16 0.03; O -1.03 0.00 1.49; Mg -0.41 -1.95 1.99; Si -1.73 2.36 -0.55; O 2.39 -0.27 1.82; O 1.01 -0.17 -2.86; Si 2.68 1.09 0.98; Mg 1.06 2.47 -1.49; O -1.13 -1.50 -2.44; Si -1.89 1.21 2.15; Mg -1.33 -2.77 -0.76; O -2.35 2.18 0.93; O -3.06 -1.51 -1.08"}, "highest_top": {"distance_from_the_lowest_site_Å": 7.5, "film's_bonds_changed_since_then": {"broken": {"Mg–O": 30, "Si–O": 2}, "made": {"Mg–O": 26, "Si–O": 2}}, "neighbours_Å": "O 1.75, O 1.77, O 1.96, O 1.97, O 2.39", "guest's_Bader_charge_e": 2.6, "cell's_moment_μB": 0, "film's_strain_energy_eV": 9.71, "atoms_within_3.6_Å_of_the_guest_xyz": "O 1.23 0.92 0.85; O 1.13 -1.10 -0.80; O -1.83 0.67 -0.09; O -0.37 -0.95 1.68; O 0.20 1.14 -2.09; O -0.81 2.26 1.73; Si 0.87 2.13 1.88; Mg 1.60 -0.46 2.54; Si -1.96 2.30 0.54; Si 2.49 -1.79 -0.22; Si -3.12 0.18 -1.13; Mg 0.83 -2.32 -2.25; O 1.79 -2.63 0.99; O -2.41 -0.71 -2.32; O -0.94 -2.87 -1.68; Si -1.52 -1.71 2.59; Si 1.50 1.90 -2.62; O -1.51 3.17 -0.73"}, "hops": [{"top_eV": 2.91, "neighbours_at_the_top_Å": "O 1.70, O 1.78, O 1.96, O 2.02", "next_site_eV": 0.57, "neighbours_there_Å": "O 1.75, O 1.75, O 1.80, O 2.08", "guest_moves_Å": 2.0, "film's_largest_move_Å": 1.6, "lesser_sites_passed": 3}, {"top_eV": 2.89, "neighbours_at_the_top_Å": "O 1.71, O 1.76, O 1.77, O 2.06", "next_site_eV": 1.07, "neighbours_there_Å": "O 1.75, O 1.76, O 1.77, O 2.09", "guest_moves_Å": 0.1, "film's_largest_move_Å": 3.0, "lesser_sites_passed": 3}, {"top_eV": 3.47, "neighbours_at_the_top_Å": "O 1.69, O 1.74, O 1.83, O 2.36", "next_site_eV": 1.37, "neighbours_there_Å": "O 1.75, O 1.79, O 1.81, O 1.88", "guest_moves_Å": 3.3, "film's_largest_move_Å": 2.4, "lesser_sites_passed": 6}, {"top_eV": 3.18, "top_is": "the highest point of a pull or a band, as no saddle converged", "neighbours_at_the_top_Å": "O 1.75, O 1.76, O 1.91, O 2.31", "next_site_eV": 0.46, "neighbours_there_Å": "O 1.76, O 1.80, O 1.81, O 1.86", "guest_moves_Å": 0.1, "film's_largest_move_Å": 1.7}, {"top_eV": 3.75, "top_is": "the highest point of a pull or a band, as no saddle converged", "neighbours_at_the_top_Å": "O 1.76, O 1.77, O 1.80, O 1.94, O 2.41", "next_site_eV": 1.6, "neighbours_there_Å": "O 1.80, O 1.85, O 1.85, O 1.89, O 1.98", "guest_moves_Å": 4.0, "film's_largest_move_Å": 2.3, "lesser_sites_passed": 7}, {"top_eV": 3.92, "neighbours_at_the_top_Å": "O 1.75, O 1.77, O 1.96, O 1.97, O 2.39", "next_site_eV": 2.46, "neighbours_there_Å": "O 1.74, O 1.89, O 1.89, O 1.90, O 2.12", "guest_moves_Å": 4.9, "film's_largest_move_Å": 2.6, "lesser_sites_passed": 9}], "film's_bonds_changed_at_the_end": {"broken": {"Mg–O": 28, "Si–O": 2}, "made": {"Mg–O": 25, "Si–O": 2}}, "lasting_change_in_the_film_eV": -0.18}}}, "run_times": ["further relaxations at one charge, in r²SCAN at the searches' cutoff, in our DFT code, 2 runs (111 atoms): 606 to 648 s each on 8 vCPUs (AMD EPYC).", "a stretch of the search for hops, in r²SCAN at the searches' cutoff, in our DFT code, 9 runs (111 atoms): 1,758 to 7,492 s each on 8 vCPUs (AMD EPYC).", "searches for saddles and their ends with a learned potential, and not DFT, 4 runs (111 atoms): 826 to 1,069 s each on one shared H100.", "saddles from proposed paths, in r²SCAN at the searches' cutoff, in our DFT code, 2 runs (111 atoms): 2,162 to 3,259 s each on 8 vCPUs (AMD EPYC).", "single points in r²SCAN, with the search for lower states, in our DFT code, 8 runs (110 to 111 atoms): 134 to 393 s each on 8 vCPUs (AMD EPYC).", "single points in r²SCAN, then r²SCAN+rVV10, then PBEsol, with the search for lower states, in our DFT code, 6 runs (111 atoms): 72 to 191 s each on 8 vCPUs (AMD EPYC, Intel Xeon).", "single points in HSE06, then DD-PBE0, with the search for lower states, in our DFT code, 6 runs (111 atoms): 13 to 20 s each on one H200.", "relaxations of the film with the guest taken out, in r²SCAN at the searches' cutoff, in our DFT code, 2 runs (110 atoms): 332 to 553 s each on 4 vCPUs (AMD EPYC).", "single point with r²SCAN, then the RPA, in our DFT code, 3 runs (111 atoms): 31 to 35 s each on one H200."]}